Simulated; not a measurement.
{"formula": "Cs(NH3)NH2", "space_group": "Pnma", "property": "relaxed structure and formation energy", "method": {"name": "r²SCAN", "program": "dft", "known_error": "On compounds other than oxides and halides in our tests, it missed measured formation enthalpies by 0.06 eV per atom and volumes by 1.6% on average. Its competing phases and elements may have used one too. Put on one zero, their energies agreed within 0.13 meV per atom in nine of ten, but about one magnetic run in fifty ended in another state."}, "notes": ["The hull is built from a list of measured and predicted phases of these elements, in the same method. Most of those were relaxed by a learned potential and then loosely by DFT, which in a few left the potential's cell as it was.", "The formation energy leaves out zero-point energy, which matters with so much hydrogen, and in our tests those of compounds rich in N–H bonds lay 0.06 to 0.19 eV per atom below their measured enthalpies.", "A label such as N1 counts that element's sites, in the structure's order.", "The formation energy is relative to bcc Cs, N₂ molecules and H₂ molecules.", "The relaxed crystal is itself among the listed phases, one from the Materials Project.", "The gap in r²SCAN is typically 20 to 30% too narrow, by our tests."], "caution": "Some of these results are doubtful; see the notes after them.", "structure": {"cell": {"a": 7.167, "b": 5.336, "c": 9.915}, "sites": [["Cs", "4c", 0.2205, 0.25, 0.071], ["N", "4c", 0.1426, 0.25, 0.376], ["N", "4c", 0.4945, 0.25, 0.7398], ["H", "4c", 0.1252, 0.25, 0.4784], ["H", "4c", 0.1362, 0.25, 0.756], ["H", "4c", 0.2849, 0.25, 0.3667], ["H", "8d", 0.0488, 0.5933, 0.2928]], "relaxed_in": "r²SCAN", "before_relaxation": {"source": "a calculated one from the Materials Project", "space_group": "Pnma", "cell": {"a": 7.175, "b": 5.323, "c": 9.928}, "sites": [["Cs", "4c", 0.2202, 0.25, 0.0712], ["N", "4c", 0.144, 0.25, 0.3769], ["N", "4c", 0.4925, 0.25, 0.7409], ["H", "4c", 0.1254, 0.25, 0.4793], ["H", "4c", 0.1344, 0.25, 0.7558], ["H", "4c", 0.2866, 0.25, 0.3685], ["H", "8d", 0.0507, 0.5925, 0.2937]]}}, "values": {"formation_energy_eV_per_atom": -0.39, "energy_above_hull_meV_per_atom": 0, "cohesive_energy_eV_per_atom": 3.13, "band_gap_eV": 3.14, "gap_is_direct": false, "least_direct_gap_eV": 3.15, "density_g_per_cm3": 2.91, "volume_Å3_per_atom": 11.85, "magnetic_order": "none", "dimensions_of_bonding": 3, "is_polar": false, "nearest_neighbours_Å": {"N–H": 1.02, "Cs–N": 3.07}, "neighbours": {"Cs": "10 N at 3.07 to 3.85 Å [1 more N at 4.18 Å]", "N1": "2 H at 1.02 Å (102° apart) and 4 Cs (2 at 3.07 and 2 at 3.44 Å)", "N2": "3 H (1 at 1.02 and 2 at 1.03 Å) and 6 Cs at 3.48 to 3.85 Å", "H1": "1 N at 1.02 Å, facing 1 N at 2.95 Å (N–H···N 168°, beyond van der Waals contact)", "H2": "1 N at 1.02 Å, facing 1 N at 2.57 Å (N–H···N 179°)", "H3": "1 N at 1.02 Å", "H4": "1 N at 1.03 Å, facing 1 N at 2.12 Å (N–H···N 172°)"}, "lowest_mixture_of_other_formulas": [{"formula": "Cs3(NH3)2(NH2)3", "space_group": "I2_13", "share_of_atoms": 0.833, "formation_energy_eV_per_atom": -0.395, "structure_is_by_analogy": true}, {"formula": "NH3", "space_group": "P2_13", "share_of_atoms": 0.167, "formation_energy_eV_per_atom": -0.34, "structure_is_from": "the Materials Project"}], "energy_above_that_mixture_meV_per_atom": -4}, "notes_on_the_results": {"notes": ["DFT reaches this structure both by itself and after a learned potential has taken the relaxation's first steps. No distortion of lower symmetry was looked for, except any that an order of spins or orbitals brings, so the crystal may be unstable against one.", "Learned potentials relaxed some other structures of this formula and put them higher, and DFT didn't calculate them, so one may still be lower.", "No moments survive from a start with parallel spins.", "The band gap is indirect, from a point near k = (0.3, 0, 0) to Γ. At their nearest, the two edges' k-points lie 0.26 Å⁻¹ apart. The least direct gap lies at Γ. Here k is in the reciprocal axes of the conventional cell."]}, "run_times": {"relaxation_and_ground_state": ["The learned potential PET-MAD, first guess at the structure, which DFT may not use (32 atoms): 18 s on 4 vCPUs (AMD EPYC).", "r²SCAN single point, 3 runs (32 atoms): from 6 s (45 k-points, spin-polarised) to 8 s (36 k-points, spin-polarised) on 16 vCPUs (AMD EPYC), summing to 20 s.", "r²SCAN relaxation, 2 runs (32 atoms): 5 s (16 k-points, 3 steps) and 8 s (45 k-points, 7 steps) on 16 vCPUs (AMD EPYC).", "r²SCAN single point with band energies, 2 runs (32 atoms, 36 k-points): 7 s (bands at 18 k-points) and 9 s (bands at 55 k-points) on 16 vCPUs (AMD EPYC).", "Together these used 14 vCPU-minutes."]}}